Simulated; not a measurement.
{"fragment": "AlH(CH3)Cl", "formula": "AlCH4Cl", "face": "CoAl(110)", "about": "Part of a network of reactions for the thermal atomic layer deposition of CoAl on itself. The slab was cut from the crystal at rev-vdW-DF2's lattice (a = 2.839 Å), and is 6.2 Å thick, with its lowest 50% of atoms held and Al and Co outermost. It's the face that NiAl and RhAl have lowest in rev-vdW-DF2, and its surface energy is 5% above that of CoAl's own lowest, (210), at the middle of the film's range of chemical potentials. In rev-vdW-DF2's tests of this slab with Cl, CO and an adatom, a finer k-mesh than the energies' moved an energy of adsorption by up to 0.02 eV (0.8%), a wider cell (where the site was the same) by 0.006 eV (0.3%), and more held layers by 0.04 eV (1.9%), where the percentages are of those energies' mean size. The clean slab has no moment in rev-vdW-DF2, but r²SCAN+rVV10 has a magnetic state that is 41 meV an atom lower, which isn't used.", "method": "Plane-wave PAW DFT. rev-vdW-DF2 made the structures and vibrations, from starts that learned potentials proposed, and r²SCAN+rVV10, optB88-vdW and RPBE are single points on those structures. optB88-vdW is close kin to rev-vdW-DF2, so their agreement shows little, and RPBE has no dispersion, so it binds large fragments too weakly. A star marks what is adsorbed. Each fragment is alone in its cell on a clean face, where a film that grows is crowded and rough. Energies are electronic, with no zero-point energy unless they say so. The slab is Al32Co32, with its lowest 32 atoms held, in a cell of 0.91 nm² by 25 Å, with a dipole correction. Its k-mesh is 2×2 shifted for structures and 3×3 shifted for energies, which are extrapolated from a Gaussian smearing of 0.2 eV. Each energy had a search for lower electronic states. rev-vdW-DF2's also tested for a magnet, and the other methods have spin only where it found one. Free molecules and solids were relaxed in rev-vdW-DF2 too, in cells and meshes of their own, and each method has one cutoff for them and the slab. Atoms count as bonded within 1.22 times the sum of their covalent radii plus 0.1 Å, and hollows of different stacking aren't told apart. Wavenumbers are with the slab held still, so by the reduced mass the stretch of a bond to one of its atoms is too low, by up to about half where that atom is much the lighter.", "search": "The learned potential PET-MAD relaxed 112 starts, which were made by docking it at random sites. It then tried 64 changes to the lowest. Another learned potential relaxed 144 more starts. DFT relaxed 3 of the proposed structures.", "known_errors": ["Against 9 binding energies of H, O and small molecules on Ru, Rh and Ir, derived from measurements, the mean absolute error was 0.33 eV (29% of the mean size) in rev-vdW-DF2, 0.49 (43%) in r²SCAN+rVV10, 0.33 (29%) in optB88-vdW and 0.29 (25%) in RPBE. In rev-vdW-DF2, all of them were too strong. RPBE's error is mostly that of NH₃ and two alkanes, which it binds too weakly or not at all. In rev-vdW-DF2, 7 differences between them of over 0.2 eV (0.61 on average) were 25% off, and 100% had the right sign. So rev-vdW-DF2 missed our pass mark (0.2 eV and 25%, with differences under 50% off and 85% right in sign). Trends between faces are barely tested. No measured case had a halogen, a precursor or a large ligand, or was on Mo or a compound.", "In all 26 whole reactions that were checked against tabulated enthalpies (of metal halides, carbonyls and RuO₄), all four methods put the way from the gaseous precursor to the film too far uphill, by a mean 1.6 to 1.9 eV a molecule (47% to 57% of the mean size). Their spread doesn't show this error, and how it's shared among the steps is unknown.", "A random 75 early fragments were searched again, about three times as hard and from another seed. In rev-vdW-DF2 that found a state over 0.1 eV lower (3% of a mean formation energy) in 6 of them, by at most 0.8 eV. The larger ones among them had had about 50 to 65 starts on PET-MAD, where later ones have 112."], "first_starts_that_became_something_else_on_PET-MAD": {"Al(CH3)Cl* + H*": 36, "AlH(CH3)* + Cl*": 18, "Al(CH3)* + Cl* + H*": 4, "AlH* + CH3* + Cl*": 2}, "adsorption_energy_eV": {"reaction": "AlH(CH3)Cl(g) → AlH(CH3)Cl*", "rev-vdW-DF2": -2.73, "r²SCAN+rVV10": -3.04, "optB88-vdW": -2.65, "RPBE": -1.96, "range": "1.08 eV, 42% of their mean size (0.39 eV without RPBE)", "signs": "agree"}, "formation_energy_eV": {"reaction": "Al(solid) + CH4(g) + HCl(g) → AlH(CH3)Cl* + 0.5 H2(g)", "rev-vdW-DF2": -2.76, "r²SCAN+rVV10": -2.99, "optB88-vdW": -2.89, "RPBE": -1.95, "range": "1.04 eV, 39% of their mean size (0.23 eV without RPBE)", "signs": "agree"}, "desorption": {"about": "Whole, by detailed balance with an ideal gas, assuming that every collision sticks with no barrier, on 15 sites a nm². It may react sooner. The adsorbate's atoms vibrate harmonically on a rigid slab, with imaginary modes and those under 50 cm⁻¹ raised to that, which understates the entropy of what is loosely bound.", "°C": [200, 300, 400], "rev-vdW-DF2_zero_point_change_on_adsorbing_eV": 0.02, "free_energy_of_adsorption_at_10_Pa_eV": {"rev-vdW-DF2": [-1.42, -1.16, -0.9], "r²SCAN+rVV10": [-1.73, -1.47, -1.21], "optB88-vdW": [-1.34, -1.07, -0.82], "RPBE": [-0.65, -0.39, -0.13]}, "log10_rate_constant_per_s": {"rev-vdW-DF2": [-11.1, -6.2, -2.8], "r²SCAN+rVV10": [-14.4, -9.0, -5.2], "optB88-vdW": [-10.3, -5.5, -2.2], "RPBE": [-2.9, 0.5, 2.9], "range": [11.5, 9.5, 8.1], "range_without_RPBE": [4.1, 3.5, 3.0]}}, "in_rev-vdW-DF2": {"bonded": "Al to 2 Al and 2 Co; Cl to 1 Al; H to 1 Co", "bonds_to_the_slab_Å": {"Al1–Co(s)": [2.45, 2.48], "Al1–Al(s)": [2.78, 2.87], "Cl6–Al(s)": [2.54], "H7–Co(s)": [1.53]}, "own_bonds_Å": {"Al1–C2": 1.96, "C2–H3": 1.1, "C2–H4": 1.1, "C2–H5": 1.1, "Al1–Cl6": 2.29, "Al1–H7": 1.97}, "bader_charge_e": 0.08, "bader_charges_e": {"Al1": 2.01, "C2": -0.72, "H3": 0.01, "H4": 0.01, "H5": -0.0, "Cl6": -0.84, "H7": -0.39}, "work_function_eV": {"clean": 5.0, "with_it": 5.1}, "d_band_centre_of_the_bonded_atoms_when_clean_eV": -0.72, "largest_move_of_a_slab_atom_Å": 0.12, "wavenumbers_cm-1": "59 69 75 106 139 144 152 234 306 342 628 632 660 679 1170 1391 1395 1762 2925 3004 3008", "structure_Å": "Al1 0.00 0.00 1.90; C2 -0.99 0.58 3.49; H3 -1.43 -0.29 4.01; H4 -0.31 1.09 4.20; H5 -1.81 1.27 3.24; Cl6 1.81 -1.22 2.59; H7 1.11 1.55 1.39; Al(s) -1.66 1.24 -0.08; Al(s) 1.72 -1.15 0.05; Co(s) 0.84 1.23 -0.08; Co(s) -0.78 -1.07 -0.16"}, "doubts": ["Some of these results are doubtful; see the notes after them."], "notes_on_the_results": {"doubts": ["In DFT 2 of its 3 starts didn't stay whole, and the lowest of those became Al(CH3)Cl* + H*, so this minimum may be a high and short-lived one, whose energy is no guide to how strongly the face binds it."]}, "run_times": ["a search for a fragment's poses with the learned potential PET-MAD (71 atoms): 616 s on 16 vCPUs (AMD EPYC).", "relaxations with a learned potential, and not DFT (71 atoms): 23 s on one shared H100.", "rev-vdW-DF2 relaxation of a slab, 4 runs (64 to 71 atoms): 17 to 213 s each on 16 vCPUs (AMD EPYC).", "rev-vdW-DF2 single point on a slab, with a search for lower electronic states, 3 runs (64 to 71 atoms): 11 to 371 s each on 16 vCPUs (AMD EPYC).", "r²SCAN+rVV10 single point on a slab, with a search for lower electronic states, 2 runs (64 to 71 atoms): 66 to 111 s each on 16 vCPUs (AMD EPYC).", "optB88-vdW single point on a slab, with a search for lower electronic states, 2 runs (64 to 71 atoms): 23 to 56 s each on 16 vCPUs (AMD EPYC).", "RPBE single point on a slab, with a search for lower electronic states, 2 runs (64 to 71 atoms): 18 to 36 s each on 16 vCPUs (AMD EPYC).", "rev-vdW-DF2 force constants of an adsorbate by finite differences in the DFT code, 2 runs (71 atoms): 150 to 321 s each on 16 vCPUs (AMD EPYC)."]}